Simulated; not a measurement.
{"formula": "InCrF4", "space_group": "C2/m", "property": "band gap", "method": {"name": "HSE06, without phonons or spin–orbit coupling", "program": "dft", "known_error": "In our tests on 44 magnetic insulators of 3d metals, HSE06 missed the measured gap, mostly an edge of absorption, by 0.7 eV on average, and was usually too wide."}, "notes": ["The least direct gap is taken within one spin.", "HSE06's band edges were sought on its k-mesh, at points where the ground state's bands lie at or near their edges, and where its own levels pointed to a narrower gap. So a place that symmetry doesn't fix is usually taken from those bands, and is only rough.", "HSE06 with spin–orbit coupling isn't set up here for magnets.", "Spin–orbit coupling, which is left out, may change this gap.", "Coordinates of k are in the reciprocal axes of the conventional cell.", "The remaining notes are on the crystal's structure and ground state.", "r²SCAN+U+rVV10 can choose the wrong magnetic order, or give one to a crystal that really has none."], "caution": "The crystal's structure or ground state is in some doubt; see the notes after the results.", "structure": {"cell": {"a": 12.94, "b": 5.898, "c": 5.102, "beta": 99.91}, "sites": [["In", "4i", 0.2332, 0, 0.7016], ["Cr", "4g", 0, 0.2503, 0], ["F", "4i", 0.021, 0, 0.2473], ["F", "4i", 0.4753, 0, 0.7527], ["F", "8j", 0.1446, 0.2507, 0.9801]], "relaxed_in": "r²SCAN+U+rVV10 (U = 1 eV on Cr)", "starting_structure": "a calculated one from the Alexandria database"}, "values": {"band_gap_eV": 2.06, "gap_type": "indirect", "valence_top_at": "Γ", "conduction_bottom_at": "near k = (0.33, 0.33, −0.5)", "least_direct_gap_eV": 2.24, "least_direct_gap_at": "Γ", "band_gap_with_spin_orbit_eV": null, "sizes_of_the_largest_moments_within_atomic_spheres_μB": {"Cr": 2.41}}, "ground_state": {"method": "r²SCAN+U+rVV10", "program": "dft", "energy_above_hull_meV_per_atom": 49, "band_gap_eV": 1.2, "magnetic_order": "ferromagnetic", "kind_of_order_is_decided_in_this_method": false}, "notes_on_the_results": {"notes": ["Both edges belong to the majority spin.", "The remaining notes are on the crystal's structure and ground state.", "The crystal's relaxation moved far from the starting structure.", "The crystal's relaxation began in space group P-1 with 12 atoms in the primitive cell, and ended within 0.03 Å of the higher symmetry of space group C2/m.", "Another structure of this formula, one from Alexandria in space group C2/c, lies 47 meV per atom below the crystal.", "The magnetic order is undecided, since the lowest states are too close to rank with confidence.", "The gap depends on the order: in r²SCAN+U+rVV10 and on the same k-points, another state, with opposed spins and no net moment, has a gap that is 0.18 eV wider."]}, "run_times": {"this_property": ["HSE06 single point with band energies (12 atoms, 36 k-points, bands at 7 k-points, spin-polarised): 21 s on 16 vCPUs (AMD EPYC)."]}}